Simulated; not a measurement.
{"material": "amorphous In₅₀Mg₃₀W₂₀ oxide", "nominal_atomic_percent": {"In": 18.87, "Mg": 11.32, "O": 62.26, "W": 7.55}, "how_its_cells_were_made": "The learned potential PET-MAD-S 1.6 cooled 6 melts of about 100 atoms (starting temperature 2900 to 4400 K) at 64 to 96 K/ps, with its pressure corrected to DFT's, to 45% of their starting temperature, and then to 300 K in a few ps. VASP, in r²SCAN+rVV10 without spin, then relaxed each glass's atoms and volume at 0 K. Springs kept the hot anions from pairing. So fast a quench leaves more disorder than a real glass has, and the composition may really crystallise or unmix.", "cell": "Number 3 of 5. One cell's values scatter about the glass's.", "atoms_in_the_cell": {"In": 18, "Mg": 11, "O": 62, "W": 8}, "structure": {"method": "A learned potential's quench, last relaxed in r²SCAN+rVV10 by our DFT code.", "cubic_cell_side_angstrom": 10.914, "positions_angstrom": {"In": [[1.27, 7.2, 8.57], [7.7, 5.53, 1.95], [6.36, 2.01, 7.94], [9.87, 2.38, 3.03], [10.63, 4.38, 7.75], [3.81, 10.21, 7.66], [5.83, 5.47, 6.67], [8.16, 4.21, 5.16], [7.73, 7.99, 3.6], [4.44, 10.12, 4.2], [9.0, 2.02, 10.01], [6.14, 4.38, 10.49], [3.26, 4.34, 8.37], [1.2, 4.47, 4.98], [9.7, 9.85, 8.95], [10.1, 9.98, 5.23], [8.61, 10.75, 1.91], [7.1, 0.92, 4.65]], "Mg": [[3.73, 1.65, 10.02], [8.62, 6.83, 9.2], [9.02, 1.15, 7.06], [6.74, 2.33, 2.0], [3.19, 4.88, 0.43], [3.83, 2.16, 6.09], [2.39, 9.44, 10.34], [7.38, 8.06, 0.38], [9.32, 6.65, 6.36], [4.41, 7.47, 2.07], [10.58, 8.42, 0.6]], "O": [[0.02, 6.49, 0.53], [7.79, 5.94, 10.79], [3.27, 8.38, 8.7], [7.9, 2.83, 3.63], [8.07, 10.56, 6.2], [9.07, 8.77, 2.05], [6.24, 4.17, 1.68], [10.23, 3.95, 9.93], [1.34, 7.79, 6.57], [7.34, 3.22, 9.34], [1.42, 9.52, 1.26], [4.87, 3.62, 7.09], [8.95, 8.26, 5.28], [0.79, 9.12, 4.17], [10.25, 6.36, 8.19], [0.68, 2.92, 3.84], [8.32, 5.96, 3.83], [10.69, 0.74, 9.68], [5.57, 1.62, 0.45], [5.08, 0.88, 5.29], [2.66, 1.12, 0.74], [2.41, 5.85, 9.68], [7.85, 5.35, 6.94], [2.57, 0.27, 3.5], [6.53, 9.47, 4.58], [4.36, 10.42, 10.35], [3.55, 8.11, 3.78], [9.01, 8.45, 10.28], [4.68, 6.07, 8.28], [10.13, 4.85, 5.73], [4.85, 5.95, 0.07], [5.87, 4.77, 4.55], [5.82, 9.66, 7.49], [10.61, 10.7, 7.15], [0.04, 0.87, 1.96], [2.15, 10.85, 8.87], [0.6, 8.77, 9.72], [6.66, 0.44, 2.57], [4.45, 1.24, 8.13], [4.8, 2.49, 2.93], [9.67, 4.3, 1.82], [8.26, 8.23, 7.72], [7.63, 2.34, 6.27], [4.57, 9.84, 2.08], [3.76, 5.33, 2.37], [6.01, 8.02, 9.76], [8.1, 0.65, 8.72], [6.27, 7.4, 5.95], [3.32, 3.77, 4.75], [4.17, 3.58, 10.12], [1.68, 4.7, 7.05], [7.03, 10.02, 0.36], [8.6, 1.79, 1.13], [10.42, 2.37, 7.64], [6.45, 7.39, 2.04], [1.99, 1.43, 6.64], [1.86, 2.62, 9.06], [3.51, 7.96, 0.32], [1.67, 6.41, 4.34], [3.23, 9.42, 5.84], [1.48, 4.07, 1.0], [9.21, 0.44, 3.93]], "W": [[2.04, 8.08, 4.92], [7.09, 8.94, 6.5], [1.07, 1.28, 8.18], [5.48, 10.77, 0.8], [4.43, 7.28, 9.76], [4.55, 4.13, 3.48], [1.72, 0.25, 1.95], [10.84, 4.74, 0.55]]}}, "density": {"method": "The volume that VASP's r²SCAN+rVV10 gave after the learned potential's quench.", "known_error": "It was 4% from the measured density (root mean square) in 45 oxide glasses and dense films.", "g_per_cm3": 6.13}, "thermal_conductivity": {"method": "Calculated by the harmonic theory of Allen and Feldman, in r²SCAN+rVV10 without spin, by our plane-wave PAW DFT code. That relaxed the cell's atoms again at its volume, to 0.003 eV/Å, and found its force constants by perturbation theory, at 500 eV and Γ. They were interpolated to 4×4×4 wavevectors, with the long-ranged forces of the Born charges. A mode's diffusivity sums its couplings to the others by the heat flux, and we gave that sum's delta function a Gaussian's standard deviation of 1.1 meV, which is four spacings of the lower half of the modes. The modes have Bose–Einstein statistics, and the structure is frozen at every temperature. Anharmonicity, the long free paths of sound waves, any electrons' heat and a film's interfaces are left out.", "known_error": "It usually reads low, and it failed its check on films. For about 55 bulk oxide glasses at room temperature, it gave a median 0.8 of the measured value, and 0.65 to 1.1 for eight in ten. About a quarter of those were measured as diffusivities, which we multiplied by our own heat capacities. For 19 oxide and nitride films the median was 0.8 too, but that range was 0.5 to 1.6, and it predicted the changes between one laboratory's films no better than assuming none. In–Zn and In–Ga–Zn oxides read 0.45 to 0.75, and no oxide of Hf or Zr could be checked. Other temperatures are nearly unchecked, and the cold values can be much lower still, as Si₃N₄'s was at 100 K.", "at_300_k_w_per_m_k": 0.671, "along_x_y_and_z_at_300_k_w_per_m_k": [0.666, 0.687, 0.659], "by_temperature_w_per_m_k": {"100 K": 0.371, "150 K": 0.492, "200 K": 0.575, "250 K": 0.631, "300 K": 0.671, "400 K": 0.719, "500 K": 0.746, "600 K": 0.762}}, "dielectric_response": {"method": "Perturbation theory in r²SCAN+rVV10 by our DFT code, on a shifted 2×2×2 mesh, with the ions' part from the harmonic modes at Γ. One soft mode can dominate that part in a cell.", "known_error": "These weren't themselves checked against measurements. In 356 oxide cells both constants were a median 2% above those of a method in VASP, whose static constant erred by about 25% against measured oxides. That one was 1.6 to 1.8 times too high for five of nine films with much La or Zr, and only 0.4 to 0.6 of the four highest measured constants, those of Nb₂O₅, SrTa₂O₆, LaLuO₃ and a bismuth borate.", "electronic_dielectric_constant": 3.89, "static_dielectric_constant": 15.2, "mean_born_charges_e": {"In": 3.29, "Mg": 2.22, "O": -2.0, "W": 5.07}}, "notes_on_the_results": {"remarks": ["One melt gave no relaxation. The relaxation stalled."]}, "run_times": ["r²SCAN+rVV10 relaxation, perturbation theory with a field and Allen–Feldman sums in our DFT code (99 atoms): 561 s on 16 vCPUs (AMD EPYC)."]}